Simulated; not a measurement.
{"formula": "RbH2I3O9", "space_group": "P1", "property": "spontaneous polarisation and its reversal", "method": {"name": "r²SCAN, by the Berry phase along a path from a relaxed non-polar structure, at 0 K", "program": "The DFT code, with our own scripts for that structure, the path, the branch and the barrier", "known_error": "In our only test against measurement of a route that moves protons, the tilting of thiourea's molecules, the polarisation was 1.9 times the measured one, and in ice a route that passes them between molecules gave one opposite to the molecules' own dipoles."}, "notes": ["The polarisation is the change from the reference, a non-polar structure halfway to the reversed crystal, on the one branch that the Berry phase follows over 6 points of a path from there to the crystal, which are interpolated and not relaxed. It is the charge that this route carries, and one that moves other atoms, or turns whole molecules, can give another size or the opposite sign.", "Protons move on this route. One that turns whole molecules or groups right over isn't tried, and may be far easier, with a polarisation of another size or the opposite sign.", "The components add as vectors along the cell's oblique axes, and so aren't projections.", "The reference was relaxed with its symmetry held, and is given with its own axes, origin and order of sites.", "The shifts of the crystal's sites run from the reference to the crystal, and are measured from the mean of the O atoms.", "The reference is the top of the path. Another route could be easier.", "The ideal field comes from the path's steepest slope of the energy against the polarisation, with the whole crystal turning over at once. Real crystals switch at far lower fields, by moving the walls between domains, if they don't break down first.", "The search went on to far references, which take a large shear, or a shift of over 1.2 Å for some atom or 0.56 Å as a root mean square.", "References were sought only in the crystal's primitive cell. An antipolar order that needs a larger cell wasn't tried, and could lie far lower, even below the crystal.", "The values leave out spin–orbit coupling.", "The remaining notes are on the crystal's structure and ground state.", "The gap in r²SCAN is typically 20 to 30% too narrow, by our tests."], "caution": "Some of these results are doubtful; see the notes after them.", "structure": {"cell": {"a": 7.482, "b": 7.591, "c": 8.245, "alpha": 77.96, "beta": 85.04, "gamma": 82.76}, "sites": [["Rb", "1a", 0, 0, 0], ["Rb", "1a", 0.2767, 0.63, 0.3044], ["H", "1a", 0.1271, 0.8703, 0.6398], ["H", "1a", 0.1652, 0.3113, 0.6815], ["H", "1a", 0.5654, 0.2275, 0.4782], ["H", "1a", 0.7156, 0.4057, 0.8189], ["I", "1a", 0.2992, 0.5148, 0.8151], ["I", "1a", 0.4918, 0.1343, 0.2321], ["I", "1a", 0.5409, 0.9434, 0.8007], ["I", "1a", 0.7482, 0.6876, 0.4878], ["I", "1a", 0.7844, 0.5016, 0.0652], ["I", "1a", 0.9771, 0.1483, 0.4664], ["O", "1a", 0.0022, 0.5773, 0.0563], ["O", "1a", 0.0472, 0.355, 0.5002], ["O", "1a", 0.1034, 0.0015, 0.6488], ["O", "1a", 0.1792, 0.6534, 0.6457], ["O", "1a", 0.2297, 0.287, 0.7861], ["O", "1a", 0.2734, 0.0584, 0.2426], ["O", "1a", 0.3763, 0.7886, 0.9009], ["O", "1a", 0.4482, 0.2426, 0.4249], ["O", "1a", 0.4534, 0.3532, 0.0944], ["O", "1a", 0.5212, 0.4798, 0.7162], ["O", "1a", 0.5509, 0.851, 0.4999], ["O", "1a", 0.5955, 0.0179, 0.985], ["O", "1a", 0.6788, 0.6124, 0.308], ["O", "1a", 0.7409, 0.7832, 0.7954], ["O", "1a", 0.7581, 0.1626, 0.5759], ["O", "1a", 0.8251, 0.2812, 0.2043], ["O", "1a", 0.8308, 0.3875, 0.8754], ["O", "1a", 0.9103, 0.8381, 0.3819]], "relaxed_in": "r²SCAN", "starting_structure": "a measured one from the Crystallography Open Database"}, "values": {"spontaneous_polarisation_μC_per_cm2": 8.1, "switching_barrier_upper_bound_meV_per_atom": 7.5, "polar_well_depth_upper_bound_meV_per_atom": 7.5, "ideal_switching_field_upper_bound_MV_per_cm": 15.1, "its_components_along_the_axes_μC_per_cm2": {"a": 0.7, "b": 8.0, "c": 0.0}, "quanta_between_branches_μC_per_cm2": {"a": 26.4, "b": 26.8, "c": 29.1}, "shifts_along_the_polarisation_Å": {"Rb1": -0.03, "Rb2": -0.01, "H1": 0.36, "H2": 0.05, "H3": -0.01, "H4": -0.01, "I1": 0.08, "I2": 0.0, "I3": -0.01, "I4": -0.03, "I5": 0.0, "I6": 0.1, "O1": -0.01, "O2": 0.05, "O3": 0.17, "O4": -0.02, "O5": -0.02, "O6": 0.01, "O7": -0.02, "O8": -0.02, "O9": -0.01, "O10": 0.01, "O11": 0.0, "O12": -0.04, "O13": -0.02, "O14": 0.0, "O15": 0.03, "O16": -0.01, "O17": -0.02, "O18": -0.06}, "reference_band_gap_eV": 4.04, "reference_energy_above_the_crystal_meV_per_atom": 7.5, "reference_structure": {"space_group": "P-1", "cell": {"a": 7.442, "b": 7.568, "c": 8.252, "alpha": 77.95, "beta": 86, "gamma": 83}, "sites": [["Rb", "2i", 0.1383, 0.313, 0.6528], ["H", "1a", 0, 0, 0], ["H", "1c", 0, 0.5, 0], ["H", "2i", 0.4301, 0.9095, 0.829], ["I", "2i", 0.154, 0.1876, 0.1678], ["I", "2i", 0.3549, 0.8166, 0.5819], ["I", "2i", 0.3951, 0.6267, 0.1553], ["O", "2i", 0.0316, 0.3405, 0.9961], ["O", "2i", 0.0796, 0.9768, 0.1271], ["O", "2i", 0.1356, 0.7399, 0.591], ["O", "2i", 0.2337, 0.4722, 0.2591], ["O", "2i", 0.3128, 0.0365, 0.4438], ["O", "2i", 0.313, 0.9269, 0.7732], ["O", "2i", 0.3751, 0.1623, 0.0666], ["O", "2i", 0.4045, 0.534, 0.851], ["O", "2i", 0.4576, 0.7052, 0.336]]}}, "ground_state": {"method": "r²SCAN", "program": "dft", "energy_above_hull_meV_per_atom": 0, "magnetic_order": "none"}, "notes_on_the_results": {"notes": ["Those differ slightly, which adds to the error of any difference between the runs, and can by itself fail a check.", "The path has a gap at every point that was calculated.", "A far one, in space group P-1, lies 166 meV per atom above the crystal. It gives no polarisation, since on the way to it the gap closes, or falls under 0.15 eV, in r²SCAN (whose gaps are usually too narrow)."]}, "run_times": {"this_property": ["r²SCAN relaxation, 3 runs (30 atoms): from 17 s (24 k-points, 2 steps) to 86 s (3×3×3 k-mesh, 26 steps) on 16 vCPUs (Intel Xeon), summing to 2.2 min.", "r²SCAN single point, 2 runs (30 atoms): 10 s (90 k-points) and 46 s (100 k-points) on 16 vCPUs.", "r²SCAN single point with band energies, 5 runs (30 atoms): from 13 s (3×3×3 k-mesh, bands at 115 k-points) to 35 s (24 k-points, bands at 118 k-points) on 16 vCPUs, summing to 2.0 min.", "r²SCAN single point with Berry-phase polarisation, 12 runs (30 atoms): from 11 s (48 k-points) to 46 s (80 k-points) on 16 vCPUs, summing to 5.3 min.", "r²SCAN single point with Berry-phase polarisation (30 atoms, 80 k-points): 4.5 min on 16 vCPUs (Intel Xeon).", "r²SCAN single point with Berry-phase polarisation, stopped by an error, 2 runs (30 atoms, 80 k-points): 40 to 88 s each on 16 vCPUs.", "Together these used 4.5 vCPU-hours."]}}